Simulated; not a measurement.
{"formula": "Ag2SnTe3", "space_group": "Imm2", "property": "optical response and colour of a metal", "method": {"name": "r²SCAN+rVV10", "program": "dft", "known_error": "In our tests on 21 metals, its reflectance near 633 nm missed the measured one by 4 percentage points in the median, but by 19 to 28 in copper, TiN and AuAl₂, and in an earlier test by 38 in VN."}, "notes": ["The spectrum is that of independent particles, without local fields or spin–orbit coupling. The free electrons' damping isn't calculated, but taken as 0.1 eV. The transitions between bands are smeared by 0.1 eV, and their lifetimes, which would smooth peaks and dips, are left out.", "A reflectance is a flat surface's at normal incidence, and the colour is that of its mirror reflection in daylight. They and ε are means over polarisations. The film is free-standing and has that mean ε, and the sunlight is AM1.5G. The sphere is far smaller than the wavelength, and a value for a range is a mean over photon energy. The dip is the lowest clear local minimum from 390 to 750 nm, and its place is only rough.", "r²SCAN+rVV10 puts the filled d bands of Ag too high, so any transitions from them begin too low, in a true metal by some tenths of an eV.", "The remaining notes are on the crystal's structure and ground state.", "r²SCAN+rVV10 puts Cu's and Ag's filled d levels too high, so such a compound's gap is typically 0.6 to 1.1 eV too narrow, and can close."], "caution": "Some of these results are doubtful; see the notes after them.", "values": {"unscreened_plasma_energy_of_free_electrons_eV": null, "polarisation_of_plasmon_and_onset": "none, as they are those of the mean ε", "lowest_plasmon_eV": null, "interband_onset_eV": null, "reflectance_percent": {"450 nm": 33, "550 nm": 27, "633 nm": 26, "650 nm": 27}, "permittivity_at_633_nm": {"ε1": 7.0, "ε2": 5.0}, "dip_in_reflectance": {"wavelength_nm": 620, "reflectance_percent": 26}, "interband_ε2": {"0.5 eV": 6.3, "0.75 eV": 8.0, "1 eV": 7.2, "1.25 eV": 6.9, "1.5 eV": 7.7, "2 eV": 4.8, "3 eV": 8.6, "5 eV": 8.9}, "colour_CIELAB": {"L*": 59, "a*": 1, "b*": -7, "C*": 8}, "sunlight_absorbed_by_an_opaque_piece_percent": 69, "daylight_through_a_10_nm_film_percent": 57, "width_of_hyperbolic_range_eV": 0.0, "absorption_of_a_small_sphere_in_water_um2_per_um3": {"400 to 700 nm": 8.5, "700 to 1350 nm": 5.2}, "mean_interband_ε2_from_800_to_2500_nm": 7.4}, "structure": {"cell": {"a": 4.559, "b": 13.509, "c": 6.414}, "sites": [["Ag", "4d", 0, 0.3336, 0], ["Sn", "2a", 0, 0, 0.0315], ["Te", "2b", 0, 0.5, 0.2583], ["Te", "4d", 0, 0.1709, 0.2625]], "relaxed_in": "r²SCAN+rVV10", "starting_structure": "a calculated one, made by putting other elements into a structure from the Materials Project or the Crystallography Open Database and relaxing it with the learned potential PET-OMat"}, "ground_state": {"method": "r²SCAN+rVV10", "program": "dft", "energy_above_hull_meV_per_atom": 41, "magnetic_order": "none"}, "notes_on_the_results": {"notes": ["In this method it is a semimetal, whose few free carriers depend on how the Fermi level is smeared. Their plasma energy comes out about 0.9 eV (1.2 along a, 0.6 along b and 0.7 along c), which is too rough to count as a value, and the plasmon gets none either.", "Up to 8 eV, the mean ε₂ of the transitions between bands has local peaks of 8.2 at 0.7 eV, 10 at 3.3 eV and 11 at 4.0 eV. It is already over 1 at 0.3 eV, the lowest energy that is looked at, so no onset is given.", "At 633 nm, depending on the polarisation, it reflects 25% along a, 29% along b and 25% along c, a contrast of 4 points.", "Between 0.5 and 5 eV, a small sphere of it in water absorbs with its most prominent peak at 1.80 eV, where its cross-section for each volume is 8.4 μm² per μm³ and ε is 5.6 + 6.4i for the polarisation that absorbs most. By 5 eV that cross-section has risen further, to 43. The sphere's plasmon needs ε₁ near −3.5 and a small ε₂.", "From 5.43 eV to 5.95 eV, ε₁ is negative for one polarisation and positive for another, and that is the widest of several such stretches. But to count as hyperbolic it has to be larger in size than ε₂ in both, and no such range is 0.05 eV wide. Within that stretch it comes nearest at 5.80 eV, where ε is −0.89 + 6.9i along a, −1.2 + 6.1i along b and 1.0 + 7.4i along c."]}, "run_times": {"this_property": ["r²SCAN+rVV10 single point with independent-particle optics (6 atoms, 320 k-points, 54 empty bands): 29 min on 4 vCPUs (AMD EPYC)."]}}